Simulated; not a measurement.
{"formula": "Tl2Mn2ZrS4", "space_group": "C2/m", "property": "relaxed structure and formation energy", "method": {"name": "r²SCAN", "program": "our DFT code", "known_error": "On magnetic metals in our tests, it missed measured formation enthalpies by 0.08 eV per atom and volumes by 2% on average. Its competing phases and elements may have used any of our builds. Put on one zero, their energies agreed within 0.13 meV per atom in nine of ten, but about one magnetic run in fifty ended in another state."}, "notes": ["A learned potential took the relaxation's first steps, and DFT finished it. No distortion of lower symmetry was looked for, except any that an order of spins or orbitals brings, so the crystal may be unstable against one.", "The values with spin–orbit coupling rest on a further run, with no atom moved and the spins started along c. All the others leave it out. In our tests on six compounds, our DFT code and VASP differed by 0.01 eV per atom on average in the coupling's effect on the formation energy.", "The hull is built from a list of measured and predicted phases of these elements, in the same method. Most of those were relaxed by a learned potential and then loosely by DFT, which in a few left the potential's cell as it was.", "In our tests the cohesive energies of 22 transition metals missed by 0.4 eV per atom on average, and a compound carries its elements' errors in proportion.", "Without spin–orbit coupling, which lowers free atoms of Tl, Pb, Bi and Po, the cohesive energy is too high.", "A label such as S1 counts that element's sites, in the structure's order.", "Our list of phases has no other structure of this formula, so none was compared.", "r²SCAN can give a metal moments that are too large, or that the real one lacks, and can choose the wrong order."], "caution": "Some of these results are doubtful; see the notes after them.", "structure": {"cell": {"a": 14.147, "b": 3.808, "c": 7.747, "beta": 106.61}, "sites": [["Tl", "4i", 0.1304, 0, 0.5288], ["Mn", "4i", 0.3293, 0, 0.0292], ["Zr", "2a", 0, 0, 0], ["S", "4i", 0.1961, 0, 0.1634], ["S", "4i", 0.4867, 0, 0.2305]], "relaxed_in": "r²SCAN", "before_relaxation": {"source": "a calculated one from the Alexandria database", "space_group": "C2/m", "cell": {"a": 14.314, "b": 3.792, "c": 7.686, "beta": 108.03}, "sites": [["Tl", "4i", 0.1399, 0, 0.5571], ["Mn", "4i", 0.3311, 0, 0.0417], ["Zr", "2a", 0, 0, 0], ["S", "4i", 0.1917, 0, 0.1587], ["S", "4i", 0.4917, 0, 0.2337]]}}, "values": {"formation_energy_eV_per_atom": -1.023, "energy_above_hull_meV_per_atom": 91, "cohesive_energy_eV_per_atom": 4.15, "band_gap_eV": 0.0, "states_at_fermi_level_per_eV_per_atom": 0.17, "unenhanced_sommerfeld_coefficient_mJ_per_K2_per_mol_of_atoms": 0.39, "density_g_per_cm3": 6.13, "volume_Å3_per_atom": 22.22, "magnetic_order": "antiferromagnetic", "kind_of_order_is_decided_in_this_method": true, "net_moment_μB_per_formula_unit": 0.0, "formation_energy_with_spin_orbit_eV_per_atom": -0.994, "band_gap_with_spin_orbit_eV": 0.0, "states_at_fermi_level_with_spin_orbit_per_eV_per_atom": 0.26, "dimensions_of_bonding": 3, "is_polar": false, "nearest_neighbours_Å": {"Mn–S": 2.33, "Zr–S": 2.65, "Tl–S": 3.22}, "neighbours": {"Tl": "7 S at 3.22 to 3.46 Å and 1 Tl at 3.59 Å", "Mn": "4 S (1 at 2.33, 2 at 2.38 and 1 at 2.40 Å), 2 Mn at 2.88 Å and 2 Zr at 3.13 Å [MnS₄ tetrahedron, angles 106 to 115°]", "Zr": "6 S (4 at 2.65 and 2 at 2.70 Å) and 4 Mn at 3.13 Å [ZrS₆ octahedron, angles 87 to 93°]", "S1": "3 Mn (2 at 2.38 and 1 at 2.40 Å), 1 Zr at 2.70 Å and 3 Tl (1 at 3.22 and 2 at 3.46 Å)", "S2": "1 Mn at 2.33 Å, 2 Zr at 2.65 Å and 4 Tl (2 at 3.23 and 2 at 3.41 Å)"}, "shortest_distances_of_other_pairs_Å": {"Zr–Zr": 3.81, "Tl–Mn": 3.82, "Tl–Zr": 3.98}, "lowest_mixture_of_other_formulas": [{"formula": "MnS", "space_group": "F-43m", "share_of_atoms": 0.444, "formation_energy_eV_per_atom": -1.12, "structure_is_from": "the Materials Project"}, {"formula": "TlZrS2", "space_group": "P-3m1", "share_of_atoms": 0.444, "formation_energy_eV_per_atom": -1.386, "structure_is_from": "Alexandria"}, {"formula": "Tl", "share_of_atoms": 0.111}], "energy_above_that_mixture_meV_per_atom": 91}, "notes_on_the_results": {"notes": ["The states at the Fermi level are averaged over about 0.1 eV. Its bands overlap so little that this average may be what gives it most of them, so they and the Sommerfeld coefficient are only rough.", "Through its 7 S, Tl shares faces with 3 Tl and 1 Zr, edges with 4 Tl, 3 Mn and 1 Zr, and corners with 7 Mn and 6 Zr. Through its 4 S, Mn shares edges with 3 Tl, 2 Mn and 2 Zr, and corners with 7 Tl, 2 Mn (Mn–S–Mn 106°) and 1 Zr. Through its 6 S, Zr shares faces with 2 Tl, edges with 2 Tl, 4 Mn and 2 Zr, and corners with 12 Tl and 2 Mn.", "The formation energy is relative to hcp Tl, antiferromagnetic δ-Mn (lower in r²SCAN than its usual form), ω-Zr (lower in r²SCAN than its usual form) and orthorhombic S₈.", "The MnS in the mixture lies 45 meV per atom below its usual form, which is in space group Fm-3m (COD 9008675).", "It has no gap, as the valence and conduction bands overlap, by at least 0.18 eV.", "With spin–orbit coupling it has no gap, as the valence and conduction bands overlap by at least 0.23 eV. Without it there is none, as they overlap by at least 0.18 eV. The two overlaps come from different k-points, so a change in them needn't all be the coupling's.", "Its bands, in r²SCAN, touch or overlap only slightly, and that functional can close a real gap."]}, "run_times": {"relaxation_and_ground_state": ["The learned potential PET-OMat, first guess at the structure, which DFT may not use (9 atoms): 11 s on 4 vCPUs (AMD EPYC).", "Our DFT code, r²SCAN single point (9 atoms, 60 k-points, spin-polarised): 13 s on 4 vCPUs (Intel Xeon).", "Our DFT code, r²SCAN single point, 16 runs (spin-polarised, light settings): from 8 s (9 atoms, 225 k-points) to 37 s (18 atoms, 120 k-points) on 16 vCPUs (Intel Xeon), summing to 4.9 min.", "Our DFT code, r²SCAN relaxation, 5 runs (spin-polarised): from 24 s (9 atoms, 200 k-points, 8 steps) to 90 s (18 atoms, 100 k-points, 7 steps) on 16 vCPUs (Intel Xeon), summing to 3.4 min.", "Our DFT code, r²SCAN single point (9 atoms, 225 k-points, spin-polarised, light settings): 7 s on 16 vCPUs (AMD EPYC).", "Our DFT code, r²SCAN single point with band energies, 3 runs (18 atoms, 240 k-points, spin-polarised): from 13 s (bands at 23 k-points) to 62 s (bands at 178 k-points) on 16 vCPUs, summing to 95 s.", "Our DFT code, r²SCAN single point with density of states (18 atoms, 48 k-points, 384-point k-mesh for the density of states, spin-polarised): 45 s on 16 vCPUs (Intel Xeon).", "Our DFT code, r²SCAN+SOC single point with density of states (18 atoms, 48 k-points, 384-point k-mesh for the density of states): 1.8 min on 16 vCPUs (Intel Xeon).", "Our DFT code, r²SCAN+SOC single point with band energies (18 atoms, 48 k-points, bands at 15 k-points): 49 s on 16 vCPUs (Intel Xeon).", "Together these used 3.6 vCPU-hours."]}}